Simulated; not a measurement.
{"formula": "IrGa", "space_group": "Pm-3m", "property": "plasma frequency and Fermi velocity", "method": {"name": "r²SCAN", "program": "The DFT code and BoltzTraP2 26.3.1", "known_error": "In our tests on 28 metals, its plasma frequencies missed the measured ones by 13% in the median and were mostly too high, most of all in the magnets Fe and FeSn, at 1.7 and 2.6 times the measured."}, "notes": ["BoltzTraP2 interpolated the bands from 1496 irreducible k-points. The sums over the Fermi surface are at 300 K, without spin–orbit coupling. The plasma frequency is Drude's, unscreened. All electrons are taken to have one mean free path λ, which isn't calculated. Correlations that make electrons heavier are left out.", "The remaining notes are on the crystal's structure and ground state.", "A real form can lie above another if it is made at high pressure or temperature. DFT can also misrank two forms, as r²SCAN puts rutile above anatase, and hcp Co above bcc."], "structure": {"cell": {"a": 3.026}, "sites": [["Ir", "1a", 0, 0, 0], ["Ga", "1b", 0.5, 0.5, 0.5]], "relaxed_in": "r²SCAN", "starting_structure": "a measured one from the Crystallography Open Database"}, "values": {"plasma_frequency_eV": 4.84, "rms_fermi_velocity_1e5_m_per_s": 7.21, "resistivity_times_mean_free_path_1e-16_ohm_m2": 18.9}, "ground_state": {"method": "r²SCAN", "program": "dft", "energy_above_hull_meV_per_atom": 11, "magnetic_order": "none"}, "notes_on_the_results": {"notes": ["The remaining notes are on the crystal's structure and ground state.", "The crystal lies 11 meV per atom above another structure of this formula, one built by analogy with a form of ZrIr, in space group C2/m."]}, "run_times": {"this_property": ["r²SCAN single point with band energies, 7 runs (2 atoms, 1,458 k-points): from 1 s (bands at 110 k-points) to 5 s (bands at 320 k-points) on 4 vCPUs (AMD EPYC), summing to 19 s.", "BoltzTraP2, band interpolation and Boltzmann transport, 4 runs (2 atoms, 3 bands): from 7 s (240 irreducible k-points) to 34 s (1,496 irreducible k-points) on 4 vCPUs (AMD EPYC), summing to 61 s.", "Together these used 5.3 vCPU-minutes."]}}